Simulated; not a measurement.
{"material": "A free film of layered hexagonal (P6₃/mmc) AlN with (0001) faces, 5 layers of cations thick, at its crystal's own lattice, bare", "series": ["A free film of layered hexagonal (P6₃/mmc) AlN with (0001) faces, at its crystal's own lattice, bare. What changes is the thickness.", "A free film of a compound in the phase layered hexagonal (P6₃/mmc) with (0001) faces, 5 layers of cations thick, at its crystal's own lattice, bare. What changes is the compound."], "method": "Plane-wave PAW DFT in VASP 6.6.1, with static nuclei and a 600 eV cutoff, on a neutral periodic film of Al5N5 with 14 Å of vacuum and a dipole correction. It was cut from the crystal's r²SCAN+rVV10 structure (indexed on a cell of 3.288, 3.288 and 4.123 Å at 90.0°, 90.0° and 120.0°), with a face of 3.288 × 3.288 Å at 60.0°. Energies are on a 5×5 k-mesh. Levels are on a 4×4 one with Γ, which can miss a band's edge, and so are HSE06's energies, as differences from r²SCAN+rVV10's. One-shot HSE06 is HSE06's energy and levels on r²SCAN+rVV10's orbitals, without self-consistency. There is no vibrational energy, substrate or electrode. The learned potential PET-MAD, with an electrostatic term of ours, relaxed 114 arrangements of a face on 1 cut between the layers of cations, with the inside held, and then 10 whole films. With its steps, r²SCAN+rVV10 relaxed 1 structure. No larger cell was searched, and no other phase unless the film fell into it. Every atom was free, with no symmetry. The other functionals' values are single points on that structure and on its crystal's. By our own marks, a film keeps its phase if at most a twentieth of its middle layers' bonds break, as few are new, and as vectors they lie within 0.28 Å of the crystal's on average. A bond that moves by over 1.2 Å counts as broken.", "known_errors": ["r²SCAN+rVV10's bare surface energies, as means over Wulff shapes, against 17 measured on oxides, nearly all by calorimetry on powders: 28% off on average (our mark is 25%), and 7 are too large in size; the changes between them are 79% off (mark 50%), and 37 of 49 go the right way. This missed our marks. The measurements disagree too: monoclinic ZrO2 has 3.45 J/m² by its heat of solution (Radha et al., 2009), and 1.93 by that of adsorbing water (Drazin and Castro, 2015).", "r²SCAN+rVV10's shifts of the outer atoms, against 18 from diffraction on TiO2, Al2O3, MgO and ZnO: 64% off on average (our mark is 40%), and 12 are too large in size; 16 of 18 have the right sign. This missed our marks.", "The crystals' ionisation energies in HSE06, one-shot or self-consistent, against 9 from photoemission on oxides and GaN: 7% off on average (our mark is 10%), and 3 are too large in size; the changes between them are 71% off (mark 50%), and 24 of 27 go the right way. This missed our marks.", "A search with twice the effort, from another seed, found a lower form, by over 0.02 J/m², in 0 of 40 bare films that keep their phase. The largest gain was 0.00 J/m², or 0% of their mean surface energy.", "The records give the forms so found, but a film with no such start may have missed as much.", "In PBEsol, Quantum ESPRESSO's energies for each area differ from VASP's by 1.1% on average, in 82 of our bare films.", "On average over the 39 of our bare AlN films that had both, one-shot HSE06 differs from self-consistent HSE06 by 0.2% in the energy for each area, +0.12 eV (+1.9%) in the ionisation energy and +0.01 eV (+0.3%) in the gap."], "thickness_at_the_crystal's_density_nm": 1.03, "r²SCAN+rVV10_phase": "Of the 15 bonds that its middle has as cut, it has broken 0, and it has made 0 new. As vectors they lie 0.01 Å from the crystal's. The coordination there is 4.7. So it keeps its phase.", "energies": {"about": "The film's energy over that of its crystal, for the area of its two faces, so it's their mean.", "surface_energy_J_per_m2": {"r²SCAN+rVV10": 1.175, "r²SCAN": 0.963, "PBEsol": 0.957, "LDA": 1.114, "one-shot HSE06": 0.887, "HSE06": 0.885, "spread_as_percent_of_the_main_value": 25}, "the_compound's_usual_phase": "wurtzite (P6₃mc)", "the_film's_energy_over_that_phase's_crystal_meV_per_cation": {"r²SCAN+rVV10": 486.6, "r²SCAN": 446.9, "PBEsol": 407.3, "LDA": 438.3, "one-shot HSE06": 434.6, "HSE06": 434.7}, "its_own_crystal's_part_of_that_meV_per_cation": {"r²SCAN+rVV10": 211.8, "r²SCAN": 221.8, "PBEsol": 183.6, "LDA": 177.8, "one-shot HSE06": 227.3, "HSE06": 227.8}}, "r²SCAN+rVV10_stress": {"about": "The film's stress beyond its crystal's, as the mean of its two faces. It's positive where a face would shrink, and x is along the cell's first axis.", "surface_stress_N_per_m": {"xx": 4.57, "yy": 4.57, "xy": 0.0}}, "levels_eV": {"the_top's_vacuum_over_the_bottom's": {"r²SCAN+rVV10": 0.0, "r²SCAN": 0.0, "PBEsol": 0.0, "LDA": 0.0, "HSE06": 0.0}, "about_the_edges": "Against the vacuum beside each face. The film's own edges are its last filled and first empty levels, wherever in the film they lie. The crystal's edges are those of the bulk, placed by the mean potential at the middle layers' cations, so they leave out surface states and confinement.", "the_film's_own_edges": {"r²SCAN+rVV10": {"top": {"ionisation_energy": 5.76, "electron_affinity": 1.63}, "bottom": {"ionisation_energy": 5.76, "electron_affinity": 1.64}, "gap": 4.12}, "one-shot HSE06": {"top": {"ionisation_energy": 6.3, "electron_affinity": 1.54}, "bottom": {"ionisation_energy": 6.31, "electron_affinity": 1.54}, "gap": 4.77}, "HSE06": {"top": {"ionisation_energy": 6.19, "electron_affinity": 1.43}, "bottom": {"ionisation_energy": 6.19, "electron_affinity": 1.44}, "gap": 4.76}}, "the_crystal's_edges": {"r²SCAN+rVV10": {"top": {"ionisation_energy": 5.02, "electron_affinity": 0.96}, "bottom": {"ionisation_energy": 5.02, "electron_affinity": 0.96}, "gap": 4.06}, "one-shot HSE06": {"top": {"ionisation_energy": 5.58, "electron_affinity": 0.83}, "bottom": {"ionisation_energy": 5.58, "electron_affinity": 0.83}, "gap": 4.74}, "HSE06": {"top": {"ionisation_energy": 5.46, "electron_affinity": 0.66}, "bottom": {"ionisation_energy": 5.46, "electron_affinity": 0.66}, "gap": 4.8}}}, "r²SCAN+rVV10_structure": {"about": "Coordinations are Hoppe's effective ones, with their weighted bond lengths. An anion's charge is Bader's, with its hydrogens'. A face's anions are those down to 1.2 Å under its outer layer of cations.", "space_group_within_0.05_A": "P-6m2", "its_cut_leaves_two_like_faces": true, "the_crystal": {"coordination": 4.7, "bond_A": 1.943, "bader_charge_e": 2.45, "anions": ["2 N on 5 cations at 1.96 Å, -2.45 e"]}, "layers_of_cations_from_the_top": {"coordination": [3.9, 4.6, 4.7, 4.6, 3.9], "bond_A": [1.922, 1.946, 1.942, 1.946, 1.922], "bader_charge_e": [2.41, 2.45, 2.45, 2.45, 2.41]}, "spacings_between_them_A": [2.002, 2.071, 2.071, 2.002], "their_changes_from_the_crystal's_percent": [-2.9, 0.5, 0.5, -2.9], "each_face's_anions_and_any_foreign_ones_inside": {"top": ["1 N on 4 cations at 1.95 Å, -2.40 e"], "bottom": ["1 N on 4 cations at 1.95 Å, -2.40 e"]}, "cell_A": [[3.288, 0.0, 0.0], [1.644, 2.848, 0.0], [0.0, 0.0, 22.3]], "fractional_positions": {"N": "0.6669 0.6656 0.6868; 0.3336 0.3323 0.5922; 0.6669 0.6656 0.5000; 0.3335 0.3323 0.4078; 0.6669 0.6655 0.3132", "Al": "0.3336 0.3323 0.6827; 0.6669 0.6657 0.5929; 0.3336 0.3323 0.5000; 0.6669 0.6656 0.4071; 0.3336 0.3322 0.3173"}}, "run_times": ["a crystal's r²SCAN+rVV10 relaxation in VASP, with steps from PET-MAD, 2 runs (4 atoms): 147 to 162 s each on 8 vCPUs (AMD EPYC).", "a search of the faces with the learned potential PET-MAD, 2 runs (10 atoms): 64 to 71 s each on 16 vCPUs (AMD EPYC, Intel Xeon).", "a film's r²SCAN+rVV10 relaxation in VASP, with steps from PET-MAD (10 atoms): 292 s on 8 vCPUs (AMD EPYC).", "a film's single points in VASP, in r²SCAN+rVV10, r²SCAN, PBEsol and the LDA, with Bader's charges by critic2 (10 atoms): 293 s on 8 vCPUs (AMD EPYC).", "a film's one-shot HSE06 single point in VASP, after one in r²SCAN+rVV10 (10 atoms): 142 s on 8 vCPUs (AMD EPYC).", "a film's HSE06 single point in VASP, after one in r²SCAN+rVV10 (10 atoms): 278 s on 16 vCPUs (AMD EPYC).", "a crystal's single points in VASP, in r²SCAN+rVV10, r²SCAN, PBEsol and the LDA, with Bader's charges by critic2, 3 runs (4 atoms): 115 to 229 s each on 8 vCPUs (AMD EPYC).", "a crystal's one-shot HSE06 single point in VASP, after one in r²SCAN+rVV10, 3 runs (4 atoms): 44 to 73 s each on 8 vCPUs (AMD EPYC).", "a crystal's HSE06 single point in VASP, after one in r²SCAN+rVV10, 2 runs (4 atoms): 119 to 232 s each on 16 vCPUs (AMD EPYC, Intel Xeon).", "a crystal's HSE06 single point in VASP, after one in r²SCAN+rVV10 (4 atoms): 219 s on 32 vCPUs (AMD EPYC)."]}